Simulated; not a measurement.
{"formula": "YTeO4F", "space_group": "C2/m", "property": "effective masses", "method": {"name": "r²SCAN without spin–orbit coupling or phonons, as the bare bands' conductivity masses, averaged over each edge's carriers at 300 K", "program": "The DFT code and BoltzTraP2 26.3.1", "known_error": "We have no test on bands as narrow as its holes', whose masses depend strongly on the functional, and whose real carriers often hop as small polarons, while in our tests the electrons' masses of 12 semiconductors were 8% off HSE06's."}, "notes": ["A carrier's mass is the harmonic mean over directions.", "The distance to the next band is the least at one k-point, among the states within 0.1 eV of the edge.", "Coordinates of k are in the reciprocal axes of the conventional cell.", "The remaining notes are on the crystal's structure and ground state.", "The gap in r²SCAN is typically 20 to 30% too narrow, by our tests."], "caution": "Some of these results are doubtful; see the notes after them.", "structure": {"cell": {"a": 9.302, "b": 7.248, "c": 6.958, "beta": 106.18}, "sites": [["Y", "4i", 0.202, 0, 0.1125], ["Te", "4i", 0.3494, 0, 0.7083], ["O", "4i", 0.2244, 0, 0.4593], ["O", "4i", 0.4538, 0, 0.2736], ["O", "8j", 0.1942, 0.3149, 0.1386], ["F", "4i", 0.0229, 0, 0.8327]], "relaxed_in": "r²SCAN", "starting_structure": "a calculated one from the Alexandria database"}, "values": {"electron_mass_mₑ": 0.79, "electron_masses_by_direction_mₑ": {"at 3° from c": 0.71, "along b": 0.74, "at 3° from the normal to the bc plane": 0.99}, "electron_density_of_states_mass_mₑ": 0.76, "effective_density_of_conduction_states_at_300_K_per_cm3": 1.7e+19, "conduction_bottom_at": "Γ", "distance_to_the_next_conduction_band_eV": 0.81, "hole_mass_mₑ": 13, "hole_masses_by_direction_mₑ": {"at 6° from c": 7.9, "along b": 17, "at 6° from the normal to the bc plane": 24}, "hole_density_of_states_mass_mₑ": 20, "effective_density_of_valence_states_at_300_K_per_cm3": 2.2e+21, "valence_top_at": "near k = (0.54, 0.34, 0.27)", "distance_to_the_next_valence_band_eV": 0.0}, "ground_state": {"method": "r²SCAN", "program": "dft", "energy_above_hull_meV_per_atom": 126, "magnetic_order": "none"}, "notes_on_the_results": {"notes": ["HSE06 puts the valence top at Γ, so the holes' masses may differ from these."]}, "run_times": {"this_property": ["r²SCAN single point with band energies, 5 runs (14 atoms, 48 k-points): from 7 s (bands at 72 k-points) to 13 s (bands at 320 k-points) on 16 vCPUs (AMD EPYC), summing to 56 s.", "r²SCAN single point with band energies (14 atoms, 48 k-points, bands at 1 k-point): 10 s on 4 vCPUs (AMD EPYC).", "BoltzTraP2, band interpolation and Boltzmann transport (14 atoms, 8 bands, 582 irreducible k-points): 9 s on 4 vCPUs (AMD EPYC).", "Together these used 16 vCPU-minutes."]}}